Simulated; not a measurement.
{"material": "amorphous SiO₂/largely crystalline HfO₂ with an oxide layer of 50% Tl and 50% Y", "family": "dipole layers between amorphous silica and largely crystalline hafnia", "design": {"dopant": "Y", "codopant": "Tl", "share": 50}, "added_cations_1e14_per_cm2": {"Tl": 3.63, "Y": 3.63}, "method": "Learned potentials made this structure. NEP89 quenched the two films, and PET-MAD relaxed them, and then, with every mass set to 25 u, melted the middle of the stack at 5000 K, held it at 3200 K for 4.5 ps, cooled it to 1400 K in 9 ps and then to 100 K, and relaxed it. r²SCAN at 500 eV (PAW, Γ point, dipole correction) then relaxed it for up to 12 steps, towards 0.12 eV/Å. Atoms tagged 0 stayed where the potentials put them, and those tagged 2 moved as one body. The undoped stacks' and crystalline oxides' values were calculated beforehand in the DFT code, with the same PAW files. A threshold shift is the vacuum step of a blank, which is the same stack with a layer of HfO₂, less this stack's.", "check_against_measurements": "This method missed its check: for six elements, differences between mean shifts were 0.32 V off, where 0.25 was allowed and predicting no change gives 0.44. That supports a large change's direction, and not its size. The other quantities are unchecked. No measured shift was compared for Tl. Measured with Y alone, in other stacks: −0.14 V for 0.1 nm of its oxide, and −0.22 V for 0.7 nm (Zheng et al., IEEE Transactions on Electron Devices, 2022).", "limits": "There is no silicon channel, gate metal or fixed charge, and the layer was put at the interface by hand. The potentials have no explicit long-range electrostatics. PET-MAD's energies favour large dipoles more than r²SCAN's do, so it probably exaggerates differences between layers. The slab's free faces can set its gap. The melt's height is fixed by an assumed volume for each oxide, which the added thickness mostly repeats.", "note": "This is one small glass. Its step scatters from glass to glass by 0.6 to 1.2 V, depending on the layer, so only the mean of many is a prediction. A state's shares are as the DFT code divides it among the atoms, and another division would give other shares.", "zero_of_the_shifts": "The blank only adds HfO₂ to HfO₂, which should shift nothing, yet its vacuum step lies 0.26 ± 0.05 V from that of the stack with no layer, for an unknown cause. So the zero of these shifts is unsure by about that much, and those from the blank were mostly more negative than the measured ones.", "threshold_shift_of_all_cells_V": {"mean": -0.823, "standard_error": 0.08, "cells": 124, "mean_from_the_stack_with_no_layer": -0.56}, "r2SCAN": {"vacuum_step_hafnia_less_silica_eV": -1.833, "slab_gap_eV": 3.241, "highest_filled_state_shares": {"Si": 0.03, "O": 0.61, "Hf": 0.0, "Y": 0.01, "Tl": 0.35}, "lowest_empty_state_shares": {"Si": 0.0, "O": 0.41, "Hf": 0.59, "Y": 0.0, "Tl": 0.0}, "threshold_shift_V": -0.472, "largest_force_left_eV_per_angstrom": 0.105, "dopants": {"Tl": {"effective_coordination_number": 4.6, "oxygen_bond_angstrom": 2.778, "share_of_its_oxygens_on_Si": 0.88, "share_of_its_oxygens_on_Hf": 0.24}, "Y": {"effective_coordination_number": 4.54, "oxygen_bond_angstrom": 2.224, "share_of_its_oxygens_on_Si": 0.76, "share_of_its_oxygens_on_Hf": 0.35}}, "Si_O_Si_bridges": 38, "oxygens_on_one_Si": 20, "O_O_bonds": 0}, "structure_from_the_learned_potentials": {"cell_angstrom": [10.5, 10.5, 29.0], "elements": "Si O Si Si Si O O Si O O Si O O O O O Si O Si O O O O Si O Si Si O O O O Si O O O Si Si Si O O O Si Si Si Si O Si O O O O O O Si O O Si O O O O O O O O O Si O O Si O O Hf Hf O O O O Hf O Hf O O O O O O O Hf O O O O Hf Hf O O O Hf Hf O O Hf Hf O O O Hf O O O O O O O Hf Hf O Hf O O O O O O O O Hf O Hf O Hf Hf O O Hf O Hf O Hf O Hf Hf O O Y O Tl Tl Tl Y Y O O O Tl O O Y O", "tags": "0001010000011000011101010110001101000011101101101010110000110100111010112122212111221112112122221221222122112211222122111122111212112112212211111111111111111111", "positions_angstrom": [[4.517, 4.554, 6.108], [3.075, 4.313, 6.802], [4.161, 9.939, 6.125], [3.7, 4.412, 14.863], [8.043, 7.101, 6.191], [4.012, 0.764, 10.212], [4.951, 3.144, 5.452], [3.866, 0.668, 8.606], [1.1, 3.578, 8.468], [8.564, 9.489, 8.557], [5.426, 1.963, 6.469], [8.726, 9.966, 11.239], [10.494, 0.211, 13.05], [9.339, 2.092, 8.196], [1.422, 2.11, 6.361], [8.844, 5.83, 5.594], [1.598, 0.598, 6.942], [5.142, 4.025, 14.168], [3.208, 1.071, 11.674], [7.78, 7.736, 10.346], [9.036, 8.365, 6.253], [6.298, 0.037, 18.684], [6.899, 2.22, 7.034], [9.322, 6.528, 16.738], [2.257, 0.732, 8.42], [6.885, 6.481, 10.836], [8.872, 8.883, 10.039], [7.51, 6.721, 7.688], [4.508, 1.939, 7.823], [8.569, 0.456, 6.3], [2.269, 7.05, 10.547], [0.774, 7.38, 10.954], [5.689, 4.797, 7.215], [7.102, 8.785, 16.265], [2.621, 10.382, 5.906], [6.006, 6.187, 7.987], [9.541, 4.578, 6.31], [8.461, 1.982, 6.815], [3.694, 3.629, 16.3], [5.877, 6.061, 9.58], [10.383, 8.307, 9.936], [9.264, 9.726, 7.089], [9.066, 2.018, 16.292], [7.462, 10.067, 15.268], [1.624, 3.633, 6.915], [8.179, 9.558, 13.876], [8.839, 0.075, 12.748], [5.227, 0.574, 5.654], [5.984, 6.728, 12.113], [0.638, 4.596, 6.051], [2.072, 2.199, 11.717], [5.017, 7.252, 7.267], [0.66, 8.175, 12.391], [1.211, 9.56, 13.03], [9.304, 4.631, 7.944], [4.519, 5.859, 5.117], [5.155, 7.275, 5.64], [0.322, 10.137, 7.134], [10.456, 5.981, 11.075], [2.443, 10.152, 12.118], [6.736, 7.377, 5.256], [10.286, 5.233, 16.796], [4.384, 8.617, 5.219], [4.37, 9.854, 7.765], [1.765, 9.204, 14.498], [9.777, 3.542, 10.393], [9.446, 4.783, 11.409], [8.979, 3.137, 5.793], [3.752, 8.567, 16.444], [10.008, 3.449, 8.829], [4.433, 1.334, 12.687], [9.658, 4.249, 12.888], [3.77, 2.851, 22.363], [1.993, 6.413, 19.719], [9.013, 1.44, 21.877], [3.772, 1.479, 23.837], [2.023, 3.969, 22.06], [3.847, 0.179, 19.584], [0.271, 2.854, 22.358], [7.385, 2.231, 20.214], [5.504, 1.508, 19.736], [2.006, 2.613, 18.234], [5.519, 1.44, 21.877], [3.768, 6.739, 23.808], [0.25, 2.655, 20.184], [0.345, 7.868, 20.256], [10.268, 2.387, 15.326], [2.025, 9.226, 22.049], [5.388, 6.489, 19.72], [9.672, 2.102, 17.853], [7.271, 4.299, 23.881], [2.377, 4.045, 14.013], [3.767, 4.297, 23.883], [0.274, 8.109, 22.329], [5.519, 5.447, 23.446], [9.019, 3.966, 22.066], [10.123, 7.621, 15.888], [3.776, 9.535, 23.867], [9.023, 0.184, 23.454], [0.239, 9.126, 18.749], [5.518, 3.967, 22.071], [0.273, 4.299, 23.875], [7.273, 8.105, 22.333], [3.68, 3.895, 18.262], [0.27, 6.739, 23.801], [5.516, 6.694, 21.855], [3.732, 2.632, 20.182], [8.849, 6.12, 19.865], [5.528, 9.224, 22.052], [2.023, 6.699, 21.85], [7.761, 3.033, 16.306], [6.116, 0.395, 14.983], [7.268, 1.481, 23.838], [0.275, 9.536, 23.867], [0.272, 1.48, 23.828], [9.205, 1.377, 19.741], [3.775, 8.106, 22.33], [7.268, 6.739, 23.809], [7.065, 4.26, 17.763], [3.633, 7.889, 20.126], [6.963, 5.289, 19.773], [2.061, 5.153, 18.093], [9.015, 6.695, 21.851], [7.277, 9.536, 23.872], [5.289, 5.441, 17.738], [3.776, 5.321, 19.904], [8.934, 10.066, 18.717], [2.022, 5.447, 23.439], [0.271, 5.33, 19.895], [7.268, 2.853, 22.364], [0.361, 0.116, 20.127], [7.302, 8.948, 18.348], [9.02, 5.447, 23.441], [1.83, 7.766, 18.127], [7.319, 7.839, 20.137], [5.526, 0.185, 23.456], [2.026, 1.442, 21.875], [0.349, 3.961, 18.297], [9.023, 9.224, 22.049], [2.026, 0.185, 23.453], [9.172, 7.386, 18.238], [2.065, 1.258, 19.699], [3.526, 9.042, 18.395], [5.444, 7.956, 18.281], [1.84, 10.262, 18.146], [1.867, 7.429, 15.743], [8.838, 4.38, 18.726], [3.184, 4.674, 10.922], [4.277, 8.356, 10.879], [7.312, 5.585, 13.828], [6.131, 2.089, 13.674], [5.402, 7.087, 16.202], [5.574, 2.917, 18.31], [8.105, 1.489, 12.901], [8.533, 0.487, 16.087], [3.35, 0.625, 15.385], [7.718, 6.035, 16.666], [3.667, 6.065, 15.211], [0.682, 2.815, 13.422], [7.902, 5.221, 11.123]]}, "structure_after_r2SCAN": {"cell_angstrom": [10.5, 10.5, 29.0], "elements": "Si O Si Si Si O O Si O O Si O O O O O Si O Si O O O O Si O Si Si O O O O Si O O O Si Si Si O O O Si Si Si Si O Si O O O O O O Si O O Si O O O O O O O O O Si O O Si O O Hf Hf O O O O Hf O Hf O O O O O O O Hf O O O O Hf Hf O O O Hf Hf O O Hf Hf O O O Hf O O O O O O O Hf Hf O Hf O O O O O O O O Hf O Hf O Hf Hf O O Hf O Hf O Hf O Hf Hf O O Y O Tl Tl Tl Y Y O O O Tl O O Y O", "tags": "0001010000011000011101010110001101000011101101101010110000110100111010112122212111221112112122221221222122112211222122111122111212112112212211111111111111111111", "positions_angstrom": [[4.517, 4.554, 6.108], [3.075, 4.313, 6.802], [4.161, 9.939, 6.125], [3.972, 4.252, 14.745], [8.043, 7.101, 6.191], [4.093, 0.742, 10.192], [4.951, 3.144, 5.452], [3.866, 0.668, 8.606], [1.1, 3.578, 8.468], [8.564, 9.489, 8.557], [5.426, 1.963, 6.469], [8.898, 9.908, 11.178], [10.687, 0.058, 13.019], [9.339, 2.092, 8.196], [1.422, 2.11, 6.361], [8.844, 5.83, 5.594], [1.598, 0.598, 6.942], [5.366, 3.851, 13.975], [3.337, 0.948, 11.672], [7.855, 7.691, 10.335], [9.036, 8.365, 6.253], [6.726, -0.225, 18.626], [6.899, 2.22, 7.034], [9.69, 6.262, 16.624], [2.257, 0.732, 8.42], [6.937, 6.463, 10.835], [8.952, 8.82, 9.985], [7.51, 6.721, 7.688], [4.508, 1.939, 7.823], [8.569, 0.456, 6.3], [2.352, 6.961, 10.407], [0.862, 7.292, 10.822], [5.689, 4.797, 7.215], [7.419, 8.572, 16.16], [2.621, 10.382, 5.906], [6.006, 6.187, 7.987], [9.541, 4.578, 6.31], [8.461, 1.982, 6.815], [4.018, 3.419, 16.149], [5.922, 6.025, 9.584], [10.445, 8.209, 9.819], [9.264, 9.726, 7.089], [9.403, 1.775, 16.203], [7.733, 9.883, 15.193], [1.624, 3.633, 6.915], [8.384, 9.385, 13.771], [9.051, -0.05, 12.698], [5.227, 0.574, 5.654], [6.038, 6.716, 12.107], [0.638, 4.596, 6.051], [2.23, 2.097, 11.76], [5.017, 7.252, 7.267], [0.777, 8.059, 12.275], [1.38, 9.404, 12.941], [9.304, 4.631, 7.944], [4.519, 5.859, 5.117], [5.155, 7.275, 5.64], [0.322, 10.137, 7.134], [10.532, 5.903, 10.974], [2.567, 10.009, 11.987], [6.736, 7.377, 5.256], [10.643, 4.958, 16.688], [4.384, 8.617, 5.219], [4.37, 9.854, 7.765], [2.015, 9.008, 14.367], [9.772, 3.487, 10.396], [9.516, 4.748, 11.396], [8.979, 3.137, 5.793], [4.102, 8.36, 16.324], [10.008, 3.449, 8.829], [4.566, 1.112, 12.704], [9.78, 4.244, 12.882], [4.155, 2.551, 22.24], [2.365, 6.136, 19.595], [9.398, 1.14, 21.755], [4.157, 1.179, 23.715], [2.408, 3.669, 21.938], [4.242, -0.068, 19.408], [0.656, 2.554, 22.236], [7.767, 1.977, 20.102], [5.887, 1.259, 19.611], [2.384, 2.345, 18.101], [5.904, 1.14, 21.754], [4.153, 6.438, 23.686], [0.631, 2.363, 20.06], [0.723, 7.579, 20.138], [10.607, 2.176, 15.254], [2.41, 8.926, 21.926], [5.755, 6.219, 19.592], [10.034, 1.827, 17.749], [7.656, 3.999, 23.759], [2.589, 3.997, 13.94], [4.152, 3.996, 23.761], [0.658, 7.809, 22.207], [5.904, 5.147, 23.324], [9.404, 3.666, 21.944], [10.475, 7.349, 15.756], [4.161, 9.235, 23.745], [9.408, -0.116, 23.332], [0.617, 8.858, 18.648], [5.903, 3.667, 21.949], [0.658, 3.999, 23.753], [7.658, 7.805, 22.211], [4.049, 3.64, 18.122], [0.655, 6.439, 23.678], [5.901, 6.394, 21.732], [4.102, 2.353, 20.068], [9.234, 5.843, 19.746], [5.913, 8.923, 21.93], [2.408, 6.398, 21.728], [8.115, 2.796, 16.223], [6.396, 0.246, 14.975], [7.653, 1.181, 23.716], [0.66, 9.236, 23.745], [0.657, 1.18, 23.706], [9.576, 1.088, 19.625], [4.16, 7.806, 22.208], [7.653, 6.439, 23.687], [7.432, 4.025, 17.664], [4.009, 7.614, 20.012], [7.333, 5.023, 19.65], [2.428, 4.888, 17.979], [9.4, 6.395, 21.729], [7.662, 9.236, 23.75], [5.642, 5.2, 17.62], [4.151, 5.046, 19.782], [9.314, 9.788, 18.605], [2.407, 5.147, 23.317], [0.65, 5.047, 19.776], [7.653, 2.553, 22.242], [0.739, -0.166, 20.021], [7.682, 8.678, 18.235], [9.405, 5.147, 23.319], [2.209, 7.502, 18.006], [7.704, 7.557, 20.016], [5.91, -0.115, 23.334], [2.411, 1.142, 21.753], [0.717, 3.692, 18.172], [9.408, 8.924, 21.927], [2.411, -0.115, 23.331], [9.565, 7.109, 18.122], [2.438, 0.993, 19.567], [3.896, 8.779, 18.276], [5.809, 7.716, 18.174], [2.203, 10.002, 18.041], [2.206, 7.242, 15.599], [9.21, 4.107, 18.624], [3.399, 4.67, 11.058], [4.347, 8.321, 10.643], [7.469, 5.506, 13.74], [6.321, 1.887, 13.597], [5.744, 6.873, 16.088], [5.936, 2.662, 18.181], [8.34, 1.373, 12.9], [8.867, 0.252, 15.985], [3.562, 0.42, 15.315], [8.08, 5.791, 16.585], [3.992, 5.885, 15.125], [0.86, 2.798, 13.368], [7.96, 5.203, 11.164]]}, "run_times": ["melt and quench of 2 cells with the learned potential PET-MAD, 64 runs (160 atoms): 2,143 to 5,660 s each on 4 vCPUs (AMD EPYC, Intel Xeon).", "r²SCAN relaxation, 124 runs (160 atoms): 97 to 1,588 s each on 16 vCPUs (AMD EPYC, Intel Xeon).", "HSE06 single point, 4 runs (160 atoms): 531 to 1,010 s each on 16 vCPUs (AMD EPYC, Intel Xeon)."]}